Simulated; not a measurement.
{"series": "Rh in the voids of amorphous Ta–Si–N with about 2.5 to 3 Ta to each Si", "what_changes": "the share of N", "about": "These values are gathered from the members' own records, and the series may have further members that aren't given here. A pair of members is compared in the methods that have both. The methods disagree on it if two put it in opposite orders, each by more than any stated margin, and it's otherwise too close to tell if one is within that margin. Signs are counted likewise. A percentage is null where the mean size is within the margin. Agreement between methods doesn't show that they're right.", "quantities": [{"quantity": "the mean solution energy of an extra atom that was put into a void, against its element, in eV", "methods_and_checks": ["Plane-wave PAW DFT, on paths that a learned potential proposed, in cells of 100 to 120 atoms that learned potentials quenched. The other methods are single points on them, and PBEsol's and RPBE's are scaled to their own volumes. This missed its check. It rests on three loose measurements of Cu's activation energy, with a mark of 25% on average. The last probably includes the energy of solution, and our mean top over the element is 58% under it. We found no value that we could use for amorphous Ta–N, Ta–Si–N, Ti–Si–N, W–N or a carbide. In 32 scored cases in metallic glasses the same barrier was on average 53% off, and too low in all. So these single hops' barriers and rates shouldn't be taken for those of long-range diffusion. No solution energy was checked. Sites differ, so in nitrides and carbides a case's mean solution energy has a standard error of about 0.24 eV (34% of its typical size), and its mean barrier one of 0.23 eV (18%). In other hosts those are 0.16 eV (26%) and 0.18 eV (16%)."], "members": [{"member": "amorphous Ta₇₅Si₂₅", "r²SCAN": -0.12, "PBEsol": -0.13, "RPBE": -0.13}, {"member": "amorphous Ta₅₀Si₂₀N₃₀", "note": "In 3 of 6 places it took a host atom's site. Its record has doubts on 1 of 6 places.", "r²SCAN": -0.78, "PBEsol": -0.67, "RPBE": -0.68}, {"member": "amorphous Ta₃₆Si₁₄N₅₀"}]}, {"quantity": "the mean barrier of the lowest single hop that was found from where it came to rest, in eV", "methods_and_checks": ["Plane-wave PAW DFT, on paths that a learned potential proposed, in cells of 100 to 120 atoms that learned potentials quenched. The other methods are single points on them, and PBEsol's and RPBE's are scaled to their own volumes. This missed its check. It rests on three loose measurements of Cu's activation energy, with a mark of 25% on average. The last probably includes the energy of solution, and our mean top over the element is 58% under it. We found no value that we could use for amorphous Ta–N, Ta–Si–N, Ti–Si–N, W–N or a carbide. In 32 scored cases in metallic glasses the same barrier was on average 53% off, and too low in all. So these single hops' barriers and rates shouldn't be taken for those of long-range diffusion. No solution energy was checked. Sites differ, so in nitrides and carbides a case's mean solution energy has a standard error of about 0.24 eV (34% of its typical size), and its mean barrier one of 0.23 eV (18%). In other hosts those are 0.16 eV (26%) and 0.18 eV (16%)."], "members": [{"member": "amorphous Ta₇₅Si₂₅", "r²SCAN": 1.11, "PBEsol": 1.08, "RPBE": 1.03}, {"member": "amorphous Ta₅₀Si₂₀N₃₀", "note": "In 3 of 6 places it took a host atom's site. Its record has doubts on 1 of 6 places.", "r²SCAN": 1.33, "PBEsol": 1.3, "RPBE": 1.22}, {"member": "amorphous Ta₃₆Si₁₄N₅₀", "note": "Its record has doubts on 4 of 6 places.", "r²SCAN": 1.38, "PBEsol": 1.3, "RPBE": 1.26}], "agreement": {"margin": 0.05, "all methods": {"on_each_member's_sign": {"agree": 3, "disagree": 0}, "on_each_pair's_order": {"agree": 2, "disagree": 0, "too_close_to_tell": 1}}, "PBEsol against r²SCAN": {"on_each_member's_sign": {"agree": 3, "disagree": 0}, "on_each_pair's_order": {"agree": 2, "disagree": 0, "too_close_to_tell": 1}, "mean_difference": -0.0467, "mean_absolute_difference_as_percent_of_the_mean_size": 3.7, "mean_absolute_difference_in_changes_between_members_as_percent_of_their_mean_size": 18.5}, "RPBE against r²SCAN": {"on_each_member's_sign": {"agree": 3, "disagree": 0}, "on_each_pair's_order": {"agree": 2, "disagree": 0, "too_close_to_tell": 1}, "mean_difference": -0.103, "mean_absolute_difference_as_percent_of_the_mean_size": 8.1, "mean_absolute_difference_in_changes_between_members_as_percent_of_their_mean_size": 14.8}}}, {"quantity": "the mean energy at that hop's top, against the guest's element, in eV", "methods_and_checks": ["Plane-wave PAW DFT, on paths that a learned potential proposed, in cells of 100 to 120 atoms that learned potentials quenched. The other methods are single points on them, and PBEsol's and RPBE's are scaled to their own volumes. This missed its check. It rests on three loose measurements of Cu's activation energy, with a mark of 25% on average. The last probably includes the energy of solution, and our mean top over the element is 58% under it. We found no value that we could use for amorphous Ta–N, Ta–Si–N, Ti–Si–N, W–N or a carbide. In 32 scored cases in metallic glasses the same barrier was on average 53% off, and too low in all. So these single hops' barriers and rates shouldn't be taken for those of long-range diffusion. No solution energy was checked. Sites differ, so in nitrides and carbides a case's mean solution energy has a standard error of about 0.24 eV (34% of its typical size), and its mean barrier one of 0.23 eV (18%). In other hosts those are 0.16 eV (26%) and 0.18 eV (16%)."], "members": [{"member": "amorphous Ta₇₅Si₂₅", "r²SCAN": 0.98, "PBEsol": 0.95, "RPBE": 0.9}, {"member": "amorphous Ta₅₀Si₂₀N₃₀", "note": "In 3 of 6 places it took a host atom's site. Its record has doubts on 1 of 6 places.", "r²SCAN": 0.56, "PBEsol": 0.63, "RPBE": 0.54}, {"member": "amorphous Ta₃₆Si₁₄N₅₀"}]}]}